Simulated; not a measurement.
{"formula": "PaPuO4", "space_group": "I4_1/amd", "property": "Bader charges", "method": {"name": "r²SCAN+U (U = 1 eV on Pu), with Bader's analysis of the density", "program": "our DFT code", "known_error": "In our tests on over 100 crystals, our DFT code's and VASP's mean charges of an element differed by 0.01 e in the median, and by about 0.3 e at most, in perchlorates, where our DFT code's match a calculation with all the electrons."}, "notes": ["A Bader charge is not an oxidation state: in a salt it's usually smaller, and in an alloy it also counts how the atoms share the space.", "Our own script averages the atoms' charges, and gives any maximum of the density on a bond between two like atoms of a non-metal or metalloid to those atoms.", "The values leave out spin–orbit coupling.", "The remaining notes are on the crystal's structure and ground state.", "Few compounds of Pa have been made, so a missing competing phase is likelier than usual.", "The ground state's two gaps alone don't show whether spin–orbit coupling has inverted the bands.", "With spin–orbit coupling a gap in r²SCAN+U is usually too narrow, unless the bands are inverted, so it needn't be nearer the real one than the gap without.", "r²SCAN+U can choose the wrong magnetic order, or give one to a crystal that really has none."], "caution": "The crystal's structure or ground state is in some doubt; see the notes after the results.", "values": {"mean_charges_e": {"Pa": 2.95, "Pu": 2.19, "O": -1.28}, "mean_basin_volumes_Å3": {"Pa": 15.2, "Pu": 16.8, "O": 12.3}}, "structure": {"origin_choice": 2, "cell": {"a": 5.473, "c": 10.839}, "sites": [["Pa", "4a", 0, 0.75, 0.125], ["Pu", "4b", 0, 0.25, 0.375], ["O", "16f", 0.233, 0, 0]], "relaxed_in": "r²SCAN+U (U = 1 eV on Pu)", "starting_structure": "a calculated one from the Materials Project"}, "ground_state": {"method": "r²SCAN+U", "program": "our DFT code", "energy_above_hull_meV_per_atom": 0, "magnetic_order": "ferromagnetic", "kind_of_order_is_decided_in_this_method": false}, "notes_on_the_results": {"notes": ["The remaining notes are on the crystal's structure and ground state.", "The ground state's moments on plutonium are the spins alone, without the orbital moments that spin–orbit coupling brings. The real moments on plutonium, and their order, may be quite different, or they may vanish.", "The magnetic order is undecided, since the lowest states are too close to rank with confidence.", "An order of the f orbitals shifts atoms by up to 0.02 Å, which is averaged out in the structure that is given."]}, "run_times": {"this_property": ["Our DFT code, r²SCAN+U single point with Bader charges (12 atoms, 256 k-points, spin-polarised): 4.2 min on 4 vCPUs (Intel Xeon)."]}}